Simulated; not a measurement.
{"formula": "Cs3BiF6", "space_group": "P2_1/c", "property": "refractive index and optical absorption", "method": {"name": "r²SCAN with spin–orbit coupling, by independent particles, with the shift that would give HSE06's gap without the coupling, and without excitons, local fields or phonons", "program": "dft", "known_error": "In our tests it missed 15 measured gaps of compounds of Tl, Pb or Bi by 0.4 eV on average, mostly too low, and eight refractive indices were 4% too high."}, "notes": ["Each transition is smeared by 0.1 eV, which limits how well an onset is placed.", "The remaining notes are on the crystal's structure and ground state.", "Without spin–orbit coupling, the gap in r²SCAN of a compound of Pb, Bi or Po can be far wider than the real one, as it is in PbTe and Bi₂Te₃.", "With spin–orbit coupling a gap in r²SCAN is usually too narrow, so it needn't be nearer the real one than the gap without."], "caution": "The crystal's structure or ground state is in some doubt; see the notes after the results.", "values": {"refractive_index_at_long_wavelengths": 1.56, "electronic_permittivity": 2.44, "refractive_index_at_589_nm": 1.58, "birefringence_at_long_wavelengths": 0.004, "birefringence_at_589_nm": 0.004, "abbe_number": 41, "onset_of_direct_absorption_at_1_per_μm_eV": 5.4, "onset_above_band_gap_eV": 0.0, "onset_of_direct_absorption_at_10_per_μm_eV": 5.42, "direct_absorption_at_589_nm_per_μm": 0, "efficiency_of_an_ideal_solar_cell_0.5_μm_thick_by_direct_absorption_percent": 0.0}, "structure": {"cell": {"a": 6.961, "b": 7.217, "c": 12.049, "beta": 125.02}, "sites": [["Cs", "2a", 0, 0, 0], ["Cs", "4e", 0.2322, 0.0459, 0.7477], ["Bi", "2d", 0.5, 0, 0.5], ["F", "4e", 0.1938, 0.1771, 0.4554], ["F", "4e", 0.2631, 0.7464, 0.4331], ["F", "4e", 0.3884, 0.0522, 0.2847]], "relaxed_in": "r²SCAN", "starting_structure": "a calculated one from the Open Quantum Materials Database"}, "ground_state": {"method": "r²SCAN", "program": "dft", "energy_above_hull_meV_per_atom": 7, "magnetic_order": "none"}, "notes_on_the_results": {"notes": ["Every transition is moved up by 0.88 eV, which without the coupling would make the least direct gap 6.37 eV, as in HSE06. The coupling narrows r²SCAN's least direct gap by 0.97 eV, to 4.52 eV, which the shift makes 5.40 eV. It narrows r²SCAN's band gap by 0.91 eV, and the same change turns the 6.31 eV in HSE06 into 5.40 eV.", "Up to 12 eV, the mean ε₂, smoothed by 0.1 eV, has peaks of 2.6 at 5.6 eV, 2.2 at 7.9 eV and 2.0 at 9.3 eV.", "Without the coupling, by the same functional and shift, absorption would reach 1 per μm at 6.37 eV, which is 0.06 eV above its band gap of 6.31 eV; the index at 589 nm would be 1.57; the Abbe number would be 49.1; a film's efficiency would be 0.0%.", "The remaining notes are on the crystal's structure and ground state.", "The crystal lies 7 meV per atom above another structure of this formula, one built by analogy with a form of Cs₃BiCl₆, in space group C2/c."]}, "run_times": {"this_property": ["r²SCAN single point (20 atoms, 24 k-points): 12 s on 4 vCPUs (Intel Xeon).", "HSE06 single point with band energies (20 atoms, 12 k-points, bands at 9 k-points): 26 s on 16 vCPUs (Intel Xeon).", "r²SCAN+SOC single point with band energies (20 atoms, 24 k-points, with a search for the band edges over many further k-points): 33 s on 16 vCPUs (Intel Xeon).", "r²SCAN+SOC single point with independent-particle optics (20 atoms, 60 k-points, 480-point k-mesh for the optics, 350 bands): 19 min on 16 vCPUs (Intel Xeon).", "r²SCAN single point with independent-particle optics (20 atoms, 60 k-points, 480-point k-mesh for the optics, 175 bands): 2.1 min on 16 vCPUs (Intel Xeon).", "r²SCAN single point with independent-particle optics (20 atoms, 36 k-points, 18-point k-mesh for the optics, 175 bands, k·p interpolation between the k-points): 75 s on 4 vCPUs (Intel Xeon).", "Together these used 6.0 vCPU-hours."]}}